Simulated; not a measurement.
{"series": "A molecule parts over two of the surface's atoms (the etchant: HF; the surface: chlorinated monoclinic HfO₂(-111), with 2.3 terminal Cl and 6.9 bridging Cl per nm²; the site: 2; the cation's halogens: Cl₂; the atoms to which its halves are drawn: Hf and O)", "what_changes": "the proton's relay", "about": "These values are gathered from the members' own records, and the series may have further members that aren't given here. A pair of members is compared in the methods that have both. The methods disagree on it if two put it in opposite orders, each by more than any stated margin, and it's otherwise too close to tell if one is within that margin. Signs are counted likewise. A percentage is null where the mean size is within the margin. Agreement between methods doesn't show that they're right.", "quantities": [{"quantity": "the barrier from the lowest earlier minimum on the surface to the saddle, in eV", "methods_and_checks": ["Plane-wave PAW DFT on slabs in the DFT code, with no zero-point terms. A learned potential proposed the structures, r²SCAN+rVV10 converged them, and any other method is a single point on those. This sort of step hasn't been checked against measurements. Where 17 saddles from the same search were set against experiments, mostly for small molecules on silicon and metals, r²SCAN+rVV10's energy from the gas was off by 0.38 eV on average (70% of their mean size), and too low in 16. RPBE has no dispersion term, so can put a state that dispersion binds, as it does a large adsorbed molecule, far too high. The methods' agreement is therefore also counted without it."], "members": [{"member": "HF", "note": "Its own record lists a doubt. In its path's product the new halogen lies nearer to a second cation, Hf95.", "HSE06-D3(BJ)": 1.54, "rev-vdW-DF2": 1.38, "RPBE": 2.17, "ωB97M-V": 1.42}, {"member": "H₂O", "note": "Its own record lists a doubt.", "r²SCAN+rVV10": 1.11, "HSE06-D3(BJ)": 1.3, "rev-vdW-DF2": 1.23, "RPBE": 2.11, "ωB97M-V": 1.21}, {"member": "none", "note": "Its own record lists a doubt. Its path leads to *HfCl₂–F + H (on 1 O), in a form 2.24 eV above the lowest product found in r²SCAN+rVV10. The barrier to that one wasn't calculated.", "r²SCAN+rVV10": 1.37, "HSE06-D3(BJ)": 1.49, "rev-vdW-DF2": 1.48, "RPBE": 2.0, "ωB97M-V": 1.51}]}, {"quantity": "the largest rise on the whole way from the reactants to the products, any desorption included, in eV", "methods_and_checks": ["Plane-wave PAW DFT on slabs in the DFT code, with no zero-point terms. A learned potential proposed the structures, r²SCAN+rVV10 converged them, and any other method is a single point on those. This sort of step hasn't been checked against measurements. Where 17 saddles from the same search were set against experiments, mostly for small molecules on silicon and metals, r²SCAN+rVV10's energy from the gas was off by 0.38 eV on average (70% of their mean size), and too low in 16. RPBE has no dispersion term, so can put a state that dispersion binds, as it does a large adsorbed molecule, far too high. The methods' agreement is therefore also counted without it."], "members": [{"member": "HF", "note": "Its own record lists a doubt. It includes the relay's own desorption. In r²SCAN+rVV10 its surface after the step lies 1.84 eV above the lowest product found, so a better way to the gas may need up to that much less. In its path's product the new halogen lies nearer to a second cation, Hf95.", "r²SCAN+rVV10": 1.35, "HSE06-D3(BJ)": 1.54, "rev-vdW-DF2": 1.41, "RPBE": 2.17, "ωB97M-V": 1.42}, {"member": "H₂O", "note": "Its own record lists a doubt. It includes the relay's own desorption. In r²SCAN+rVV10 its surface after the step lies 2.17 eV above the lowest product found, so a better way to the gas may need up to that much less.", "r²SCAN+rVV10": 1.81, "HSE06-D3(BJ)": 1.92, "rev-vdW-DF2": 1.81, "RPBE": 2.11, "ωB97M-V": 1.86}, {"member": "none", "note": "Its own record lists a doubt. Its path leads to *HfCl₂–F + H (on 1 O), in a form 2.24 eV above the lowest product found in r²SCAN+rVV10. The barrier to that one wasn't calculated.", "r²SCAN+rVV10": 1.37, "HSE06-D3(BJ)": 1.49, "rev-vdW-DF2": 1.48, "RPBE": 2.0, "ωB97M-V": 1.51}], "agreement": {"margin": 0.03, "all methods but RPBE": {"on_each_member's_sign": {"agree": 3, "disagree": 0}, "on_each_pair's_order": {"agree": 2, "disagree": 1}}, "all methods": {"on_each_member's_sign": {"agree": 3, "disagree": 0}, "on_each_pair's_order": {"agree": 1, "disagree": 2}}, "HSE06-D3(BJ) against r²SCAN+rVV10": {"on_each_member's_sign": {"agree": 3, "disagree": 0}, "on_each_pair's_order": {"agree": 2, "disagree": 0, "too_close_to_tell": 1}, "mean_difference": 0.14, "mean_absolute_difference_as_percent_of_the_mean_size": 9.3, "mean_absolute_difference_in_changes_between_members_as_percent_of_their_mean_size": 17.4}, "rev-vdW-DF2 against r²SCAN+rVV10": {"on_each_member's_sign": {"agree": 3, "disagree": 0}, "on_each_pair's_order": {"agree": 2, "disagree": 0, "too_close_to_tell": 1}, "mean_difference": 0.0567, "mean_absolute_difference_as_percent_of_the_mean_size": 3.8, "mean_absolute_difference_in_changes_between_members_as_percent_of_their_mean_size": 23.9}, "ωB97M-V against r²SCAN+rVV10": {"on_each_member's_sign": {"agree": 3, "disagree": 0}, "on_each_pair's_order": {"agree": 2, "disagree": 0, "too_close_to_tell": 1}, "mean_difference": 0.0867, "mean_absolute_difference_as_percent_of_the_mean_size": 5.7, "mean_absolute_difference_in_changes_between_members_as_percent_of_their_mean_size": 19.6}, "RPBE against r²SCAN+rVV10": {"on_each_member's_sign": {"agree": 3, "disagree": 0}, "on_each_pair's_order": {"agree": 1, "disagree": 1, "too_close_to_tell": 1}, "mean_difference": 0.583, "mean_absolute_difference_as_percent_of_the_mean_size": 38.6, "mean_absolute_difference_in_changes_between_members_as_percent_of_their_mean_size": 113.0}}}, {"quantity": "the saddle's energy from the gas, in eV", "methods_and_checks": ["Plane-wave PAW DFT on slabs in the DFT code, with no zero-point terms. A learned potential proposed the structures, r²SCAN+rVV10 converged them, and any other method is a single point on those. This sort of step hasn't been checked against measurements. Where 17 saddles from the same search were set against experiments, mostly for small molecules on silicon and metals, r²SCAN+rVV10's energy from the gas was off by 0.38 eV on average (70% of their mean size), and too low in 16. RPBE has no dispersion term, so can put a state that dispersion binds, as it does a large adsorbed molecule, far too high. The methods' agreement is therefore also counted without it."], "members": [{"member": "HF", "note": "Its own record lists a doubt. In its path's product the new halogen lies nearer to a second cation, Hf95.", "r²SCAN+rVV10": 0.49, "HSE06-D3(BJ)": 0.85, "rev-vdW-DF2": 0.7, "RPBE": 1.93, "ωB97M-V": 0.73}, {"member": "H₂O", "note": "Its own record lists a doubt.", "r²SCAN+rVV10": 0.21, "HSE06-D3(BJ)": 0.48, "rev-vdW-DF2": 0.44, "RPBE": 1.85, "ωB97M-V": 0.38}, {"member": "none", "note": "Its own record lists a doubt. Its path leads to *HfCl₂–F + H (on 1 O), in a form 2.24 eV above the lowest product found in r²SCAN+rVV10. The barrier to that one wasn't calculated.", "r²SCAN+rVV10": 1.0, "HSE06-D3(BJ)": 1.16, "rev-vdW-DF2": 1.16, "RPBE": 1.95, "ωB97M-V": 1.17}], "agreement": {"margin": 0.03, "all methods but RPBE": {"on_each_member's_sign": {"agree": 3, "disagree": 0}, "on_each_pair's_order": {"agree": 3, "disagree": 0}}, "all methods": {"on_each_member's_sign": {"agree": 3, "disagree": 0}, "on_each_pair's_order": {"agree": 2, "disagree": 0, "too_close_to_tell": 1}}, "HSE06-D3(BJ) against r²SCAN+rVV10": {"on_each_member's_sign": {"agree": 3, "disagree": 0}, "on_each_pair's_order": {"agree": 3, "disagree": 0}, "mean_difference": 0.263, "mean_absolute_difference_as_percent_of_the_mean_size": 46.5, "mean_absolute_difference_in_changes_between_members_as_percent_of_their_mean_size": 25.3}, "rev-vdW-DF2 against r²SCAN+rVV10": {"on_each_member's_sign": {"agree": 3, "disagree": 0}, "on_each_pair's_order": {"agree": 3, "disagree": 0}, "mean_difference": 0.2, "mean_absolute_difference_as_percent_of_the_mean_size": 35.3, "mean_absolute_difference_in_changes_between_members_as_percent_of_their_mean_size": 8.9}, "ωB97M-V against r²SCAN+rVV10": {"on_each_member's_sign": {"agree": 3, "disagree": 0}, "on_each_pair's_order": {"agree": 3, "disagree": 0}, "mean_difference": 0.193, "mean_absolute_difference_as_percent_of_the_mean_size": 34.1, "mean_absolute_difference_in_changes_between_members_as_percent_of_their_mean_size": 8.9}, "RPBE against r²SCAN+rVV10": {"on_each_member's_sign": {"agree": 3, "disagree": 0}, "on_each_pair's_order": {"agree": 2, "disagree": 0, "too_close_to_tell": 1}, "mean_difference": 1.34, "mean_absolute_difference_as_percent_of_the_mean_size": 237.1, "mean_absolute_difference_in_changes_between_members_as_percent_of_their_mean_size": 87.3}}}, {"quantity": "the adsorption energy, in eV", "methods_and_checks": ["Plane-wave PAW DFT on slabs in the DFT code, with no zero-point terms. A learned potential proposed the structures, r²SCAN+rVV10 converged them, and any other method is a single point on those. This sort of step hasn't been checked against measurements. Where 17 saddles from the same search were set against experiments, mostly for small molecules on silicon and metals, r²SCAN+rVV10's energy from the gas was off by 0.38 eV on average (70% of their mean size), and too low in 16. RPBE has no dispersion term, so can put a state that dispersion binds, as it does a large adsorbed molecule, far too high. The methods' agreement is therefore also counted without it."], "members": [{"member": "HF", "note": "Its own record lists a doubt. In its path's product the new halogen lies nearer to a second cation, Hf95.", "r²SCAN+rVV10": -0.78, "HSE06-D3(BJ)": -0.69, "rev-vdW-DF2": -0.68, "RPBE": -0.24, "ωB97M-V": -0.69}, {"member": "H₂O", "note": "Its own record lists a doubt.", "r²SCAN+rVV10": -0.9, "HSE06-D3(BJ)": -0.82, "rev-vdW-DF2": -0.79, "RPBE": -0.26, "ωB97M-V": -0.82}, {"member": "none", "note": "Its own record lists a doubt.", "r²SCAN+rVV10": -0.38, "HSE06-D3(BJ)": -0.33, "rev-vdW-DF2": -0.32, "RPBE": -0.05, "ωB97M-V": -0.34}], "agreement": {"margin": 0.03, "all methods but RPBE": {"on_each_member's_sign": {"agree": 3, "disagree": 0}, "on_each_pair's_order": {"agree": 3, "disagree": 0}}, "all methods": {"on_each_member's_sign": {"agree": 3, "disagree": 0}, "on_each_pair's_order": {"agree": 2, "disagree": 0, "too_close_to_tell": 1}}, "HSE06-D3(BJ) against r²SCAN+rVV10": {"on_each_member's_sign": {"agree": 3, "disagree": 0}, "on_each_pair's_order": {"agree": 3, "disagree": 0}, "mean_difference": 0.0733, "mean_absolute_difference_as_percent_of_the_mean_size": 10.7, "mean_absolute_difference_in_changes_between_members_as_percent_of_their_mean_size": 7.7}, "rev-vdW-DF2 against r²SCAN+rVV10": {"on_each_member's_sign": {"agree": 3, "disagree": 0}, "on_each_pair's_order": {"agree": 3, "disagree": 0}, "mean_difference": 0.09, "mean_absolute_difference_as_percent_of_the_mean_size": 13.1, "mean_absolute_difference_in_changes_between_members_as_percent_of_their_mean_size": 9.6}, "ωB97M-V against r²SCAN+rVV10": {"on_each_member's_sign": {"agree": 3, "disagree": 0}, "on_each_pair's_order": {"agree": 3, "disagree": 0}, "mean_difference": 0.07, "mean_absolute_difference_as_percent_of_the_mean_size": 10.2, "mean_absolute_difference_in_changes_between_members_as_percent_of_their_mean_size": 9.6}, "RPBE against r²SCAN+rVV10": {"on_each_member's_sign": {"agree": 3, "disagree": 0}, "on_each_pair's_order": {"agree": 2, "disagree": 0, "too_close_to_tell": 1}, "mean_difference": 0.503, "mean_absolute_difference_as_percent_of_the_mean_size": 73.3, "mean_absolute_difference_in_changes_between_members_as_percent_of_their_mean_size": 59.6}}}, {"quantity": "the reaction energy, in eV", "methods_and_checks": ["Plane-wave PAW DFT on slabs in the DFT code, with no zero-point terms. A learned potential proposed the structures, r²SCAN+rVV10 converged them, and any other method is a single point on those. This sort of step hasn't been checked against measurements. Where 17 saddles from the same search were set against experiments, mostly for small molecules on silicon and metals, r²SCAN+rVV10's energy from the gas was off by 0.38 eV on average (70% of their mean size), and too low in 16. RPBE has no dispersion term, so can put a state that dispersion binds, as it does a large adsorbed molecule, far too high. The methods' agreement is therefore also counted without it. A relay comes back unchanged, so it can't change this energy. Any differences here only show which forms of the surface and the product each case's search found."]}]}